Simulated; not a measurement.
{"formula": "LaAlO3", "space_group": "Cmcm", "property": "point defect", "of": {"defect": "interstitial H"}, "method": {"name": "r²SCAN supercell at one k-point, searched from several starting structures in PBEsol, corrected for its size, and set against HSE06's band edges", "program": "VASP 6.6.1, with our DFT code for the band edges and the permittivity, and pydefect 0.10.1 for the correction", "known_error": "Hydrogen's levels were 0.07 eV from measured ones on average in eight semiconductors, though in wide gaps it came out deep where a shallow state is also seen; formation energies were 0.5 eV off for Schottky and Frenkel pairs, nearly all in halides, and a like calculation of neutral oxygen vacancies was 0.8 eV off."}, "notes": ["Charges from +1 to −1 were calculated, in a supercell of 90 atoms whose images lie 10.2 Å apart. There, at one mean-value k-point, away from Γ, VASP relaxed eleven defect structures with PBEsol, and then, with r²SCAN, the best at each charge that the defect held. A relaxation stops, often at its first step in the second functional, once it is predicted to gain under 4 meV more in the first or 8 meV in the second, and that gain is counted. One that runs out of steps may have up to 50 meV left. The size correction (after Kumagai and Oba) uses a static permittivity of 10.8 to 15.0 by axis.", "Only its likeliest places were calculated, so a lower one may have been missed. Only the nearest neighbours are listed, so longer bonds may be left out. HSE06 often makes so wide a gap too narrow, by a few tenths of an eV or, in the widest, by over 2 eV, so levels may lie further from one edge or both than is given, and one just inside the true gap may be missed. The edges' error also passes into the formation energies of charged states, and of those with a shallow or localised carrier.", "The remaining notes are on the crystal's structure and ground state.", "The gap in r²SCAN is typically 20 to 30% too narrow, by our tests."], "caution": "Some of these results are doubtful; see the notes after them.", "values": {"host_band_gap_eV": 6.08, "stable_charges": [1, -1], "transition_levels": [{"charges": "+1/-1", "above_valence_band_eV": 3.96, "below_conduction_band_eV": 2.12}], "formation_energy_with_fermi_level_at_valence_band_top_eV": {"+1": -2.09, "0": 2.86, "-1": 5.83}, "formation_energy_with_fermi_level_in_mid_gap_eV": 0.95, "growth_for_these_energies": {"favours_the_defect": "most", "chemical_potentials_from_elements_at_0_K_eV": {"H": -0.71}, "in_equilibrium_with": ["H₂ gas at 1000 K and 1 bar"]}}, "structure": {"cell": {"a": 12.304, "b": 7.095, "c": 10.177}, "sites": [["La", "4a", 0, 0, 0], ["La", "8e", 0.3292, 0, 0], ["Al", "4c", 0, 0.406, 0.25], ["Al", "8g", 0.1289, 0.7944, 0.25], ["O", "4c", 0, 0.9042, 0.25], ["O", "8f", 0, 0.3118, 0.0911], ["O", "8g", 0.1191, 0.5458, 0.25], ["O", "16h", 0.1773, 0.1565, 0.5936]], "relaxed_in": "r²SCAN", "starting_structure": "a calculated one from the Alexandria database"}, "ground_state": {"method": "r²SCAN", "program": "our DFT code", "energy_above_hull_meV_per_atom": 50, "magnetic_order": "none"}, "notes_on_the_results": {"notes": ["Aligned by the mean electrostatic potential, HSE06's valence-band top lies 0.75 eV below r²SCAN's, and its conduction-band bottom 0.31 eV above r²SCAN's, whose gap is 5.02 eV with the supercell's settings. Unless it is said below, a deep level stays put while those edges move, so its depth changes by that edge's shift.", "The level (+1/−1) takes more than one electron at once (negative U), and there the charge 0 lies 0.99 eV higher.", "At a charge of +1, it has 1 O at 1.03 Å, and one O atom has moved 0.7 Å towards it. At a charge of −1, it has 1 Al at 1.80 Å.", "Much of the conduction-band bottom lies on La, whose 4f levels r²SCAN misplaces, so the defect's levels are less sure than usual.", "H₂ is taken as no richer than at 1000 K and 1 bar, and all else is at 0 K. Steam and hydrogen's other gaseous compounds are counted only as solids at 0 K, so in a crystal that hydrogen reduces easily the true formation energy is higher. With the Fermi level less than 2.09 eV above the valence-band top, or less than 0.25 eV below the conduction-band bottom, its energy is below zero, so it would form until it had pushed the Fermi level back.", "The remaining notes are on the crystal's structure and ground state.", "The crystal lies 50 meV per atom above another structure of this formula, a measured one (COD 1521190) in space group R-3c."]}, "run_times": {"this_property": ["Our DFT code, r²SCAN single point (30 atoms, 24 k-points): 14 s on 4 vCPUs (AMD EPYC).", "Our DFT code, HSE06 single point with band energies (30 atoms, 18 k-points, bands at 1 k-point): 3.4 min on 16 vCPUs (AMD EPYC).", "Our DFT code, r²SCAN single point with band energies (30 atoms, 48 k-points, bands at 4 k-points): 19 s on 4 vCPUs (AMD EPYC).", "Our DFT code, r²SCAN DFPT Γ-point phonons, permittivity and Born charges with their ground state (30 atoms, 24 k-points, further k-points of its own for the field's response): 66 s on 16 vCPUs (AMD EPYC).", "pydefect, finite-size charge corrections, 11 runs: 2 to 3 s each on 4 vCPUs (AMD EPYC), summing to 23 s.", "Its runs, timed or not, include those on the perfect crystal, and any on an element, but not those behind its hull of competing phases."]}}